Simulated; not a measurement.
{"step": "SiI2N(C(CH3)(NCH(CH3)2))(CH(CH3)2)* → iPr-amd* + SiI2*", "abbreviations": {"iPr-amd": "N,N'-diisopropylacetamidinate, C8H17N2"}, "face": "CoSi₂(110)", "about": "Part of a network of reactions for the thermal atomic layer deposition of CoSi2 on itself. The slab was cut from the crystal at rev-vdW-DF2's lattice (a = 5.349 Å), and is 7.6 Å thick, with its lowest 60% of atoms held and Co and Si outermost. In rev-vdW-DF2 its surface energy is 16% above that of the lowest face that was tried, (111), at chemical potentials midway between those of the film's equilibria with its two neighbouring solids. In rev-vdW-DF2's tests of this slab with Cl, CO and an adatom, a finer k-mesh than the energies' moved an energy of adsorption by up to 0.03 eV (1.8%), a wider cell (where the site was the same) by 0.02 eV (1.3%), and more held layers by 0.03 eV (1.8%), where the percentages are of those energies' mean size.", "method": "Plane-wave PAW DFT in our DFT code. rev-vdW-DF2 made the structures and vibrations, from starts that learned potentials proposed, and r²SCAN+rVV10, optB88-vdW and RPBE are single points on those structures. optB88-vdW is close kin to rev-vdW-DF2, so their agreement shows little, and RPBE has no dispersion, so it binds large fragments too weakly. A star marks what is adsorbed. Each fragment is alone in its cell on a clean face, where a film that grows is crowded and rough. Energies are electronic, with no zero-point energy unless they say so. The slab is Co40Si80, with its lowest 72 atoms held, in a cell of 1.62 nm² by 27.5 Å, with a dipole correction. Its k-mesh is 2×2 shifted for structures and 2×2 shifted for energies, which are extrapolated from a Gaussian smearing of 0.2 eV. Each energy had a search for lower electronic states. rev-vdW-DF2's also tested for a magnet, and the other methods have spin only where it found one. Wavenumbers are with the slab held still, so by the reduced mass the stretch of a bond to one of its atoms is too low, by up to about half where that atom is much the lighter. Reactants and products are each at their lowest found, and apart, from runs that aren't among those timed here. Atoms count as bonded within 1.22 times the sum of their covalent radii plus 0.1 Å, and hollows of different stacking aren't told apart.", "search": "The learned potential PET-MAD began 18 scans and 40 guesses with the bonds half made, and refined the lowest, which it also tried at 24 other places. Another learned potential climbed from 32 copies of the lowest tops. DFT tried 3 of the lowest paths, and a lower one may exist. Moves between sites and conformers are taken to be faster than the step. One calculator jumped between all these structures, which is the likely cause of any warning on its trajectory's energy.", "known_errors": ["Against 15 barriers of small molecules on Ru, Rh, Ir and NiAl, derived from measurements (three are those of functionals that match molecular beams, one of them RPBE), the mean absolute error was 0.41 eV (46% of the mean size) in rev-vdW-DF2, 0.50 (55%) in r²SCAN+rVV10, 0.35 (39%) in optB88-vdW and 0.16 (18%) in RPBE. On average rev-vdW-DF2 put the 7 from the gas 0.56 eV (77%) too low, the 5 splittings on the surface 0.29 eV (31%) too low and the 3 recombinations 0.28 eV (22%) too high. In rev-vdW-DF2, 29 differences between them of over 0.2 eV (0.87 on average) were 58% off, and 86% had the right sign. So rev-vdW-DF2 missed our pass mark (0.2 eV and 25%, with differences under 50% off and 85% right in sign). RPBE met it. Trends between faces are barely tested. No measured case had a halogen, a precursor or a large ligand, or was on Mo or a silicide.", "A random 162 steps were searched again on PET-MAD alone, about three times as hard and from another seed. In rev-vdW-DF2 its top was over 0.1 eV lower (about 14% of a typical barrier) in 24, and that much higher in 11. Only 10 of the lower ones were converged saddles that lead to the products, and those were at most 0.5 eV lower.", "As a test of the program alone, VASP made r²SCAN+rVV10 single points on the same structures for 1099 steps of smaller fragments without spin. Its barriers differed from our DFT code's by a mean 0.004 eV (0.6% of their mean size), and by at most 0.03."], "outcome": "The top is a saddle that was converged on DFT's forces, with a negative curvature along its mode. DFT relaxations from its two sides gave the structures before and after it. Those could stop at 0.05 eV/Å, so either may be a shelf and no true minimum.", "top_above_the_reactants_eV": {"rev-vdW-DF2": 0.66, "r²SCAN+rVV10": 0.66, "optB88-vdW": 0.72, "RPBE": 0.93, "range": "0.27 eV, 36% of their mean size (0.06 eV without RPBE)"}, "reaction_energy_eV": {"rev-vdW-DF2": -0.41, "r²SCAN+rVV10": -0.39, "optB88-vdW": -0.31, "RPBE": -0.54, "range": "0.23 eV, 56% of their mean size (0.10 eV without RPBE)", "signs": "agree"}, "rates": {"about": "By transition-state theory, at kT/h over the highest in free energy of the top and the two sides, with no tunnelling, diffusion or count of equivalent paths. Where two fragments meet, a constant is per site, and is to be multiplied by both coverages. The adsorbate's atoms vibrate harmonically on a rigid slab, with imaginary modes and those under 50 cm⁻¹ raised to that, which understates the entropy of what is loosely bound.", "°C": [200, 300, 400], "forward": {"rev-vdW-DF2_zero_point_change_to_the_top_eV": 0.0, "rev-vdW-DF2_prefactor_over_the_top_at_300_°C_per_s": "1.7e+12", "log10_rate_constant_per_s": {"rev-vdW-DF2": [5.2, 6.5, 7.3], "r²SCAN+rVV10": [5.2, 6.4, 7.3], "optB88-vdW": [4.5, 5.9, 6.8], "RPBE": [2.3, 4.1, 5.3], "range": [2.9, 2.4, 2.0], "range_without_RPBE": [0.7, 0.6, 0.5]}}, "backward": {"rev-vdW-DF2_zero_point_change_to_the_top_eV": 0.0, "rev-vdW-DF2_prefactor_over_the_top_at_300_°C_per_s": "2.3e+11", "log10_rate_constant_per_s": {"rev-vdW-DF2": [0.0, 2.0, 3.4], "r²SCAN+rVV10": [0.2, 2.2, 3.5], "optB88-vdW": [0.4, 2.3, 3.6], "RPBE": [-4.2, -1.5, 0.4], "range": [4.6, 3.8, 3.2], "range_without_RPBE": [0.4, 0.3, 0.2]}}}, "in_rev-vdW-DF2": {"apart": {"SiI2N(C(CH3)(NCH(CH3)2))(CH(CH3)2)*": "N to 1 Si; Si to 1 Co and 1 Si; I to 1 Co", "iPr-amd*": "N to 1 Co; N to 1 Si", "SiI2*": "I to 1 Co (×2); Si to 1 Co and 2 Si"}, "along_the_path": {"before": {"eV_against_the_top_on_the_structures_mesh": -0.01, "parting_N17–Si28_Å": 1.98, "bonded": "N to 1 Si; N to 1 Co; Si to 1 Co and 1 Si; I to 1 Co and 1 Si"}, "top": {"eV_against_the_top_on_the_structures_mesh": 0.0, "parting_N17–Si28_Å": 2.13, "bonded": "N to 1 Si; N to 1 Co; Si to 1 Co and 1 Si; I to 1 Co and 1 Si"}, "after": {"eV_against_the_top_on_the_structures_mesh": -1.28, "parting_N17–Si28_Å": 3.46, "bonded": "N to 1 Si; N to 1 Co; Si to 2 Co and 4 Si; I to 1 Co and 1 Si"}}, "at_the_top": {"bonds_to_the_slab_Å": {"N6–Si(s)": [1.89], "N17–Co(s)": [2.09], "Si28–Co(s)": [2.35], "Si28–Si(s)": [2.37], "I29–Co(s)": [2.59], "I29–Si(s)": [3.08]}, "own_bonds_Å": {"C1–C5": 1.5, "C5–N6": 1.33, "N6–C7": 1.5, "C7–C9": 1.53, "C7–C13": 1.53, "C5–N17": 1.37, "N17–C18": 1.52, "C18–C20": 1.53, "C18–C24": 1.53, "N17–Si28": 2.13, "Si28–I29": 2.91, "Si28–I30": 2.59}, "bader_charge_e": -0.67, "bader_charges_e": {"C1": 0.03, "C5": 0.97, "N6": -1.36, "C7": 0.29, "C9": 0.01, "C13": 0.02, "N17": -1.18, "C18": 0.28, "C20": 0.01, "C24": 0.01, "Si28": 0.73, "I29": -0.25, "I30": -0.41}, "work_function_eV": {"clean": 5.1, "with_it": 4.23}, "d_band_centre_of_the_bonded_atoms_when_clean_eV": -1.15, "largest_move_of_a_slab_atom_Å": 0.3, "wavenumbers_cm-1": "51i 32 34 44 60 67 91 92 103 106 116 148 151 162 174 188 212 214 231 246 249 260 282 291 320 328 338 391 401 425 434 487 563 587 699 739 795 864 889 903 906 931 934 981 1006 1012 1099 1103 1113 1116 1142 1151 1270 1280 1304 1339 1347 1353 1358 1372 1376 1386 1411 1415 1420 1425 1430 1435 1439 1444 1454 1458 1480 2889 2914 2933 2936 2941 2944 2976 2996 2996 2999 3005 3015 3024 3026 3027 3069 3122", "structure_Å": "C1 0.00 0.00 4.20; H2 1.05 -0.30 4.30; H3 -0.17 0.89 4.81; H4 -0.62 -0.81 4.60; C5 -0.34 0.25 2.76; N6 -0.54 -0.77 1.94; C7 -0.62 -2.20 2.40; H8 -0.67 -2.75 1.45; C9 0.62 -2.74 3.13; H10 1.55 -2.28 2.76; H11 0.57 -2.60 4.22; H12 0.69 -3.82 2.93; C13 -1.92 -2.53 3.13; H14 -2.03 -3.62 3.16; H15 -1.95 -2.15 4.16; H16 -2.79 -2.12 2.59; N17 -0.47 1.54 2.30; C18 0.24 2.66 3.02; H19 0.32 3.43 2.23; C20 -0.53 3.34 4.15; H21 0.06 4.21 4.48; H22 -1.50 3.72 3.81; H23 -0.71 2.70 5.03; C24 1.69 2.33 3.42; H25 2.16 1.65 2.70; H26 2.27 3.26 3.41; H27 1.77 1.90 4.43; Si28 -2.48 2.11 1.87; I29 -4.23 4.37 2.46; I30 -3.51 0.90 3.92; Si(s) -0.96 -0.52 0.11; Co(s) -0.81 1.79 0.25; Si(s) -3.14 0.81 0.00; Co(s) -5.18 4.69 0.08; Si(s) -2.95 5.56 -0.08"}}, "notes": ["Whatever has over nine atoms other than H is in a wider cell than the rest. Each energy is taken against its own cell's clean slab.", "Past the top further bonds part, to give iPr-amd* + SiI* + I*, so the path doesn't end at the equation's products, and any backward rate follows only from detailed balance."], "run_times": ["a search for a fragment's poses with the learned potential PET-MAD (150 atoms): 2,303 s on 16 vCPUs (AMD EPYC).", "a search for a step's saddles with the learned potential PET-MAD (150 atoms): 1,268 s on 16 vCPUs (AMD EPYC).", "rev-vdW-DF2 search for a saddle and its ends in our DFT code, with the learned potential PET-MAD choosing the steps (150 atoms): 14,790 s on 16 vCPUs (Intel Xeon).", "rev-vdW-DF2 relaxation of a slab in our DFT code (120 atoms): 55 s on 16 vCPUs (AMD EPYC).", "rev-vdW-DF2 single point on a slab in our DFT code, with a search for lower electronic states, 3 runs (120 to 150 atoms): 70 to 762 s each on 16 vCPUs (AMD EPYC, Intel Xeon).", "r²SCAN+rVV10 single point on a slab in our DFT code, with a search for lower electronic states, 2 runs (120 to 150 atoms): 239 to 680 s each on 16 vCPUs (AMD EPYC, Intel Xeon).", "optB88-vdW single point on a slab in our DFT code, with a search for lower electronic states, 2 runs (120 to 150 atoms): 33 to 66 s each on 16 vCPUs (AMD EPYC).", "RPBE single point on a slab in our DFT code, with a search for lower electronic states, 2 runs (120 to 150 atoms): 49 to 55 s each on 16 vCPUs (AMD EPYC, Intel Xeon).", "searches for saddles and their ends with a learned potential, and not DFT (150 atoms): 30 s on one shared H100.", "rev-vdW-DF2 force constants of an adsorbate by finite differences in our DFT code, 5 runs (150 atoms): 891 to 2,404 s each on 16 vCPUs (AMD EPYC, Intel Xeon)."]}